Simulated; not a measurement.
{"formula": "CaVO3", "space_group": "C2/c", "property": "infrared spectrum", "method": {"name": "PBEsol+U (U = 2.4 eV on V), from the harmonic vibrations at Γ and the Born charges", "program": "dft", "known_error": "In our tests of r²SCAN on 200 measured infrared and Raman lines of 41 crystals, half of the frequencies were within 1.6% and nine in ten within 7%, soft ones worst, but no intensity was compared with a measurement; none of those tests was on a magnet or was in PBEsol+U."}, "notes": ["By symmetry, the optical modes are 5Ag + 7Bg, seen in Raman spectra alone; and 7Au + 8Bu, seen in infrared spectra alone.", "Only a few kinds of bond are examined in naming a mode's motion, so it may also stretch others.", "The lines are at their harmonic, transverse frequencies, and a negative one is imaginary. Stability away from Γ wasn't calculated. Intensities are areas, averaged over directions and for a mole of the formula as it's written. A relative one has the largest as 100, and is null where symmetry forbids the line. Brackets give the direction of the field that is absorbed. Only the main shares of the kinetic energy are given.", "The remaining notes are on the crystal's structure and ground state.", "r²SCAN+U can choose the wrong magnetic order, or give one to a crystal that really has none.", "A U can give moments to a compound with one d electron that really has none, as it does the metal SrVO₃, and VO₂, whose ions really pair.", "With a U, an order of the d orbitals can distort a crystal far more than it really does."], "caution": "The crystal's structure or ground state is in some doubt; see the notes after the results.", "values": {"infrared_active_lines": 15, "strongest_line_cm-1": null}, "structure": {"cell": {"a": 9.388, "b": 5.236, "c": 5.263, "beta": 123.71}, "sites": [["Ca", "4e", 0, 0.2429, 0.25], ["V", "4c", 0.25, 0.25, 0], ["O", "4e", 0, 0.7801, 0.25], ["O", "8f", 0.2373, 0.4538, 0.6771]], "relaxed_in": "r²SCAN+U (U = 1 eV on V)", "starting_structure": "a calculated one from the Open Quantum Materials Database"}, "ground_state": {"method": "r²SCAN+U", "program": "dft", "energy_above_hull_meV_per_atom": 12, "magnetic_order": "antiferromagnetic"}, "notes_on_the_results": {"notes": ["In r²SCAN+U the gap is under 0.3 eV, so the crystal was relaxed again in PBEsol+U, with a U of 2.4 eV on V. These results are for that crystal, and the structure that is given is the one from which it began. The new cell is 1.1% smaller, and its gap on the k-mesh is 0.15 eV. In PBEsol+U the least direct gap is only 0.17 eV, under our limit of 0.3 eV, below which the response to a field may not be converged. So the spectrum's numbers are only as calculated, and the instability is unsure too. None but the number of lines counts as a value.", "The Born charges, as means over directions and each element's atoms, are 2.52 for Ca, 6.61 for V and −3.05 for O. A line's dipole needn't follow from the mean Born charges, since their principal values run from 5.27 to 8.60 for V and from −5.76 to −1.58 for O.", "An imaginary frequency means that in PBEsol+U the crystal would distort along that vibration. Moving the atoms along the vibration at 77i cm⁻¹ would lower the space group to P-1.", "The remaining notes are on the crystal's structure and ground state.", "The crystal's relaxation began in space group R-3c with 10 atoms in the primitive cell, and didn't keep that symmetry.", "The crystal lies 12 meV per atom above another structure of this formula, one from the Materials Project in space group P2_1/c."]}, "run_times": {"this_property": ["PBEsol+U single point, 4 runs (20 atoms, spin-polarised): from 9 s (24 k-points, light settings) to 13 s (36 k-points) on 4 vCPUs (Intel Xeon), summing to 45 s.", "PBEsol+U single point, 2 runs (20 atoms, spin-polarised): 14 s (200 k-points) and 19 s (192 k-points) on 16 vCPUs (Intel Xeon).", "PBEsol+U search for the lowest filling of the orbitals, 2 runs (20 atoms, 12 k-points, spin-polarised, light settings): 7 to 60 s each on 4 vCPUs (Intel Xeon).", "PBEsol+U relaxation (20 atoms, 90 k-points, spin-polarised, 7 steps): 19 s on 16 vCPUs (Intel Xeon).", "PBEsol+U single point with band energies, 2 runs (20 atoms, 200 k-points, spin-polarised): 16 s (bands at 45 k-points) and 25 s (bands at 155 k-points) on 16 vCPUs.", "PBEsol+U DFPT Γ-point phonons, permittivity and Born charges with their ground state (20 atoms, 200 k-points, 800-point k-mesh for the field's response in a reduced basis, spin-polarised): 26 min on 32 vCPUs (Intel Xeon).", "Together these used 14 vCPU-hours."]}}